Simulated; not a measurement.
{"formula": "Pb3O4", "space_group": "P4_2/mbc", "property": "lattice thermal conductivity", "of": {"temperature_K": 300}, "method": {"name": "the phonons' Boltzmann equation with three-phonon, four-phonon and isotope scattering, and wave-like tunnelling between branches, on forces from r²SCAN", "program": "The DFT code, phono3py 4.13 and FourPhonon 1.3, with our own scripts for the force constants", "known_error": "In our test of r²SCAN near 300 K on 7 crystals with such strongly damped phonons, it was typically a factor of 1.4 from the measured value, and mostly too low."}, "notes": ["The conductivity is a mean over directions, for the perfect lattice as it is at 0 K, whether or not that survives to this temperature.", "The force constants were fitted to the forces in 50 randomly displaced supercells, with Born charges found by perturbation theory with r²SCAN.", "The strongest bonds set the cubic forces' share, which says little of a loosely held atom.", "The carriers' medians are weighted by the heat that each mode carries, and that of the free path needn't be the product of the other two. These medians follow whichever modes still carry the heat, so more scattering can raise them.", "Branches are counted from the lowest at each wavevector.", "The phonons' mesh has 175 wavevectors, and a listed mode's share of the heat is that of all its equivalent wavevectors together. The modes nearest Γ also stand for the longer waves that the mesh misses, so their shares, and those of the lowest frequencies, depend on the mesh. The four-phonon rates are sampled at random, so the lifetime and share of a mode that is scattered mostly that way can be far off.", "Tunnelling between branches is in the conductivity, and is left out of the shares of the heat and of the medians.", "The grains' walls are taken to scatter every phonon. The values by axis within one grain have the bulk crystal's tunnelling.", "An element's sites are numbered in the order in which the structure lists them.", "Wavevectors q are in the reciprocal axes of the conventional cell.", "The vibrations are calculated without spin–orbit coupling, which can shift them with such heavy atoms.", "The remaining notes are on the crystal's structure and ground state.", "The gap in r²SCAN is typically 20 to 30% too narrow, by our tests."], "caution": "Some of these results are doubtful; see the notes after them.", "values": {"conductivity_W_per_m_K": 1.6, "conductivity_by_axis_W_per_m_K": {"a": 1.4, "b": 1.4, "c": 2.1}, "isotopically_pure_conductivity_W_per_m_K": 1.6, "conductivity_in_100_nm_grains_W_per_m_K": 1.3, "conductivity_by_axis_within_one_100_nm_grain_W_per_m_K": {"a": 1.0, "b": 1.0, "c": 1.9}, "frequency_below_which_heat_is_carried_in_100_nm_grains_cm-1": {"50%": 39, "90%": 285}, "percent_of_heat_by_the_lowest_three_branches_in_100_nm_grains": 46, "lattice_thermal_diffusivity_mm2_per_s": 0.86, "isochoric_heat_capacity_MJ_per_m3_K": 1.89, "heat_carriers": {"median_free_path_nm": 15, "median_speed_km_per_s": 1.6, "median_lifetime_ps": 11, "percent_of_heat_capacity_that_carries_half_the_heat": 1.2}, "frequency_below_which_heat_is_carried_cm-1": {"50%": 28, "90%": 204}, "percent_of_heat_by_frequency_cm-1": {"0 to 50": 65, "50 to 100": 10, "100 to 150": 9, "150 to 200": 4, "200 to 250": 2, "250 to 300": 3, "300 to 350": 2, "over 350": 5}, "percent_of_heat_by_branch": {"1": 20, "2": 21, "3": 17, "4": 2, "5": 1, "6": 2, "7 to 84": 38}, "modes_that_carry_the_most_heat": [{"branch": 2, "at": "q = (1/5, 0, 0)", "equivalent_wavevectors": 4, "frequency_cm-1": 14, "speed_km_per_s": 1.8, "lifetime_ps": 90, "percent_of_heat": 7.3}, {"branch": 3, "at": "q = (1/5, 0, 0)", "equivalent_wavevectors": 4, "frequency_cm-1": 17, "speed_km_per_s": 2.2, "lifetime_ps": 47, "percent_of_heat": 6.1}, {"branch": 1, "at": "q = (2/5, 1/5, 0)", "equivalent_wavevectors": 8, "frequency_cm-1": 16, "speed_km_per_s": 2.6, "lifetime_ps": 17, "percent_of_heat": 4.1}, {"branch": 3, "at": "q = (0, 0, 1/7)", "equivalent_wavevectors": 2, "frequency_cm-1": 25, "speed_km_per_s": 3.1, "lifetime_ps": 34, "percent_of_heat": 4.0}, {"branch": 1, "at": "q = (1/5, 0, 1/7)", "equivalent_wavevectors": 8, "frequency_cm-1": 15, "speed_km_per_s": 1.4, "lifetime_ps": 51, "percent_of_heat": 3.9}, {"branch": 2, "at": "q = (1/5, 0, 1/7)", "equivalent_wavevectors": 8, "frequency_cm-1": 16, "speed_km_per_s": 1.5, "lifetime_ps": 32, "percent_of_heat": 3.0}, {"branch": 1, "at": "q = (2/5, 1/5, 1/7)", "equivalent_wavevectors": 16, "frequency_cm-1": 18, "speed_km_per_s": 1.9, "lifetime_ps": 14, "percent_of_heat": 3.0}, {"branch": 3, "at": "q = (1/5, 1/5, 0)", "equivalent_wavevectors": 4, "frequency_cm-1": 30, "speed_km_per_s": 2.5, "lifetime_ps": 20, "percent_of_heat": 2.7}], "heat_capacity_weighted_anharmonic_linewidth_percent_of_frequency": 4.4, "cubic_forces_at_classical_thermal_displacements_percent_of_harmonic": 18, "four_phonon_percent_of_heat_carrying_phonons_scattering": 22, "tunnelling_percent_of_conductivity": 16}, "structure": {"cell": {"a": 8.902, "c": 6.631}, "sites": [["Pb", "4d", 0, 0.5, 0.25], ["Pb", "8h", 0.1453, 0.1641, 0], ["O", "8g", 0.3289, 0.8289, 0.25], ["O", "8h", 0.0945, 0.6342, 0]], "relaxed_in": "r²SCAN", "starting_structure": "a measured one from the Crystallography Open Database"}, "ground_state": {"method": "r²SCAN", "program": "dft", "energy_above_hull_meV_per_atom": 0, "magnetic_order": "none"}, "notes_on_the_results": {"notes": ["The conductivity would be 30% higher without four-phonon scattering, and 1% lower in the relaxation-time approximation.", "Our own correction for the longest sound waves, which phono3py's mesh samples poorly, gives 12% of the conductivity.", "Tunnelling isn't calculated again for the mean values without four-phonon scattering, with one isotope of each element and in grains, but is held at 0.25 W/(m K).", "By the fitted force constants, the lowest optical mode at Γ is 32 cm⁻¹, with 86% of its kinetic energy on Pb (68% on Pb2 and 17% on Pb1) and 14% on O (13% on O1); and the lowest mode of the waves that double the cell, at M, is 8 cm⁻¹, moving the atoms mostly perpendicular to c, with 92% of its kinetic energy on Pb (54% on Pb2 and 38% on Pb1). Under 40 cm⁻¹ the fit can be off by tens of cm⁻¹, and can hide a weak instability.", "At 300 K its phonons are strongly damped. Heat then also shifts their frequencies, which is left out, and can change the value by a third or more.", "In its harmonic spectrum, by frozen waves, a mode at Γ or on the zone's boundary is too soft, beside the calculation's noise, to be sure of its frequency or that it's real."]}, "run_times": {"this_property": ["Drawing of randomly displaced supercells: 3 s on 4 vCPUs (Intel Xeon).", "r²SCAN single point, 54 runs: from 17 s (84 atoms, 4 k-points) to 1.9 min (140 atoms, 9 k-points) on 16 vCPUs (AMD EPYC), summing to 34 min.", "r²SCAN DFPT permittivity and Born charges with their ground state (28 atoms, 36 k-points, further k-points of its own for the field's response): 29 s on 16 vCPUs (AMD EPYC).", "phono3py and FourPhonon, phonon Boltzmann transport with three-phonon scattering and randomly sampled four-phonon processes, after a fit of force constants to given forces (28 atoms, 175 three-phonon q-points): 3.9 min on 16 vCPUs (AMD EPYC).", "Together these used 10 vCPU-hours."]}}